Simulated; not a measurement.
{"series": "Ions by the loss of F from TaF₅₋ₙClₙ, in the gas", "what_changes": "the number of F ligands that Cl replaces, n", "about": "These values are gathered from the members' own records, and the series may have further members that aren't given here. A pair of members is compared in the methods that have both. The methods disagree on it if two put it in opposite orders, each by more than any stated margin, and it's otherwise too close to tell if one is within that margin. Signs are counted likewise. A percentage is null where the mean size is within the margin. Agreement between methods doesn't show that they're right.", "quantities": [{"quantity": "the threshold at 0 K of dissociative attachment, with the electron on what is lost, in eV", "methods_and_checks": ["A threshold is the least energy that an electron has to bring for the parts at rest, with no barrier or resonance calculated, and a negative one means that the step gives out energy. Single points in PySCF, in a triple-zeta basis with diffuse functions (quadruple zeta for CCSD(T)), on ωB97X-D3(BJ) structures, with a shared spin–orbit shift and, unless the value is vertical, zero-point energy. A member may never have been made. Each ion has the lowest form that any start reached. Other isomers weren't searched for, and may lie lower. Thresholds of attachment aren't checked against measurements."], "members": [{"member": "e⁻ + TaF5 → TaF4 + F⁻", "ωB97M-V": 2.63, "PBE0-D3(BJ)": 2.66, "r²SCAN-D4": 2.81, "B2GP-PLYP-D3(BJ)": 2.67, "CCSD(T)": 2.67}, {"member": "e⁻ + TaF4Cl → TaF3Cl + F⁻", "ωB97M-V": 2.51, "PBE0-D3(BJ)": 2.55, "r²SCAN-D4": 2.71, "B2GP-PLYP-D3(BJ)": 2.56, "CCSD(T)": 2.56}, {"member": "e⁻ + TaF3Cl2 → TaF2Cl2 + F⁻", "ωB97M-V": 2.32, "PBE0-D3(BJ)": 2.37, "r²SCAN-D4": 2.56, "B2GP-PLYP-D3(BJ)": 2.4, "CCSD(T)": 2.39}, {"member": "e⁻ + TaF2Cl3 → TaFCl3 + F⁻", "ωB97M-V": 2.17, "PBE0-D3(BJ)": 2.23, "r²SCAN-D4": 2.44, "B2GP-PLYP-D3(BJ)": 2.27, "CCSD(T)": 2.26}, {"member": "e⁻ + TaFCl4 → TaCl4 + F⁻", "ωB97M-V": 1.94, "PBE0-D3(BJ)": 2.02, "r²SCAN-D4": 2.22, "B2GP-PLYP-D3(BJ)": 2.04, "CCSD(T)": 2.02}], "agreement": {"margin": 0.05, "all methods": {"on_each_member's_sign": {"agree": 5, "disagree": 0}, "on_each_pair's_order": {"agree": 10, "disagree": 0}}, "PBE0-D3(BJ) against ωB97M-V": {"on_each_member's_sign": {"agree": 5, "disagree": 0}, "on_each_pair's_order": {"agree": 10, "disagree": 0}, "mean_difference": 0.052, "mean_absolute_difference_as_percent_of_the_mean_size": 2.2, "mean_absolute_difference_in_changes_between_members_as_percent_of_their_mean_size": 7.0}, "r²SCAN-D4 against ωB97M-V": {"on_each_member's_sign": {"agree": 5, "disagree": 0}, "on_each_pair's_order": {"agree": 10, "disagree": 0}, "mean_difference": 0.234, "mean_absolute_difference_as_percent_of_the_mean_size": 10.1, "mean_absolute_difference_in_changes_between_members_as_percent_of_their_mean_size": 15.7}, "B2GP-PLYP-D3(BJ) against ωB97M-V": {"on_each_member's_sign": {"agree": 5, "disagree": 0}, "on_each_pair's_order": {"agree": 10, "disagree": 0}, "mean_difference": 0.074, "mean_absolute_difference_as_percent_of_the_mean_size": 3.2, "mean_absolute_difference_in_changes_between_members_as_percent_of_their_mean_size": 9.9}, "CCSD(T) against ωB97M-V": {"on_each_member's_sign": {"agree": 5, "disagree": 0}, "on_each_pair's_order": {"agree": 10, "disagree": 0}, "mean_difference": 0.066, "mean_absolute_difference_as_percent_of_the_mean_size": 2.9, "mean_absolute_difference_in_changes_between_members_as_percent_of_their_mean_size": 7.6}}}, {"quantity": "the threshold at 0 K of dissociative ionisation, in eV", "methods_and_checks": ["A threshold is the least energy that an electron has to bring for the parts at rest, with no barrier or resonance calculated, and a negative one means that the step gives out energy. Single points in PySCF, in a triple-zeta basis with diffuse functions (quadruple zeta for CCSD(T)), on ωB97X-D3(BJ) structures, with a shared spin–orbit shift and, unless the value is vertical, zero-point energy. A member may never have been made. Each ion has the lowest form that any start reached. Other isomers weren't searched for, and may lie lower. The check that follows covers only the members that are marked as within it. On 16 measured thresholds of dissociative ionisation (of halomethanes, three hydrides and three carbonyls), ωB97M-V is off by a mean of 0.25 eV (2.1%), which passes the limit of 3% that was set beforehand, as do its trends."], "members": [{"member": "e⁻ + TaF4Cl → TaF3Cl⁺ + F + 2 e⁻", "ωB97M-V": 13.38, "PBE0-D3(BJ)": 13.24, "r²SCAN-D4": 13.39, "B2GP-PLYP-D3(BJ)": 13.35, "CCSD(T)": 13.39}, {"member": "e⁻ + TaF3Cl2 → TaF2Cl2⁺ + F + 2 e⁻", "ωB97M-V": 13.1, "PBE0-D3(BJ)": 12.95, "r²SCAN-D4": 13.11, "B2GP-PLYP-D3(BJ)": 13.05, "CCSD(T)": 13.1}, {"member": "e⁻ + TaF2Cl3 → TaFCl3⁺ + F + 2 e⁻", "ωB97M-V": 12.84, "PBE0-D3(BJ)": 12.67, "r²SCAN-D4": 12.84, "B2GP-PLYP-D3(BJ)": 12.76, "CCSD(T)": 12.82}, {"member": "e⁻ + TaFCl4 → TaCl4⁺ + F + 2 e⁻", "ωB97M-V": 12.53, "PBE0-D3(BJ)": 12.37, "r²SCAN-D4": 12.53, "B2GP-PLYP-D3(BJ)": 12.42, "CCSD(T)": 12.49}], "agreement": {"margin": 0.05, "all methods": {"on_each_member's_sign": {"agree": 4, "disagree": 0}, "on_each_pair's_order": {"agree": 6, "disagree": 0}}, "PBE0-D3(BJ) against ωB97M-V": {"on_each_member's_sign": {"agree": 4, "disagree": 0}, "on_each_pair's_order": {"agree": 6, "disagree": 0}, "mean_difference": -0.155, "mean_absolute_difference_as_percent_of_the_mean_size": 1.2, "mean_absolute_difference_in_changes_between_members_as_percent_of_their_mean_size": 3.6}, "r²SCAN-D4 against ωB97M-V": {"on_each_member's_sign": {"agree": 4, "disagree": 0}, "on_each_pair's_order": {"agree": 6, "disagree": 0}, "mean_difference": 0.005, "mean_absolute_difference_as_percent_of_the_mean_size": 0.0, "mean_absolute_difference_in_changes_between_members_as_percent_of_their_mean_size": 1.4}, "B2GP-PLYP-D3(BJ) against ωB97M-V": {"on_each_member's_sign": {"agree": 4, "disagree": 0}, "on_each_pair's_order": {"agree": 6, "disagree": 0}, "mean_difference": -0.0675, "mean_absolute_difference_as_percent_of_the_mean_size": 0.5, "mean_absolute_difference_in_changes_between_members_as_percent_of_their_mean_size": 9.6}, "CCSD(T) against ωB97M-V": {"on_each_member's_sign": {"agree": 4, "disagree": 0}, "on_each_pair's_order": {"agree": 6, "disagree": 0}, "mean_difference": -0.0125, "mean_absolute_difference_as_percent_of_the_mean_size": 0.1, "mean_absolute_difference_in_changes_between_members_as_percent_of_their_mean_size": 6.0}}}, {"quantity": "the threshold at 0 K of dissociative attachment, with the electron on what remains, in eV", "methods_and_checks": ["A threshold is the least energy that an electron has to bring for the parts at rest, with no barrier or resonance calculated, and a negative one means that the step gives out energy. Single points in PySCF, in a triple-zeta basis with diffuse functions (quadruple zeta for CCSD(T)), on ωB97X-D3(BJ) structures, with a shared spin–orbit shift and, unless the value is vertical, zero-point energy. A member may never have been made. Each ion has the lowest form that any start reached. Other isomers weren't searched for, and may lie lower. Thresholds of attachment aren't checked against measurements."], "members": [{"member": "e⁻ + TaF4Cl → TaF3Cl⁻ + F", "ωB97M-V": 3.84, "PBE0-D3(BJ)": 4.0, "r²SCAN-D4": 4.31, "B2GP-PLYP-D3(BJ)": 3.96, "CCSD(T)": 3.82}, {"member": "e⁻ + TaF3Cl2 → TaF2Cl2⁻ + F", "ωB97M-V": 3.63, "PBE0-D3(BJ)": 3.8, "r²SCAN-D4": 4.05, "B2GP-PLYP-D3(BJ)": 3.79, "CCSD(T)": 3.63}, {"member": "e⁻ + TaF2Cl3 → TaFCl3⁻ + F", "note": "In ωB97M-V, TaFCl3⁻ is a mixture of spins (⟨S²⟩ is 0.18, against 0.00 for a pure singlet), and no energy is corrected for that.", "ωB97M-V": 3.52, "PBE0-D3(BJ)": 3.7, "r²SCAN-D4": 3.97, "B2GP-PLYP-D3(BJ)": 3.77, "CCSD(T)": 3.55}, {"member": "e⁻ + TaFCl4 → TaCl4⁻ + F", "note": "The singlet of TaCl4⁻ lies too close to its triplet to be sure of its spin.", "ωB97M-V": 3.35, "PBE0-D3(BJ)": 3.45, "r²SCAN-D4": 3.81, "B2GP-PLYP-D3(BJ)": 3.65, "CCSD(T)": 3.54}], "agreement": {"margin": 0.05, "all methods": {"on_each_member's_sign": {"agree": 4, "disagree": 0}, "on_each_pair's_order": {"agree": 4, "disagree": 0, "too_close_to_tell": 2}}, "PBE0-D3(BJ) against ωB97M-V": {"on_each_member's_sign": {"agree": 4, "disagree": 0}, "on_each_pair's_order": {"agree": 6, "disagree": 0}, "mean_difference": 0.153, "mean_absolute_difference_as_percent_of_the_mean_size": 4.3, "mean_absolute_difference_in_changes_between_members_as_percent_of_their_mean_size": 15.8}, "r²SCAN-D4 against ωB97M-V": {"on_each_member's_sign": {"agree": 4, "disagree": 0}, "on_each_pair's_order": {"agree": 6, "disagree": 0}, "mean_difference": 0.45, "mean_absolute_difference_as_percent_of_the_mean_size": 12.6, "mean_absolute_difference_in_changes_between_members_as_percent_of_their_mean_size": 10.1}, "B2GP-PLYP-D3(BJ) against ωB97M-V": {"on_each_member's_sign": {"agree": 4, "disagree": 0}, "on_each_pair's_order": {"agree": 5, "disagree": 0, "too_close_to_tell": 1}, "mean_difference": 0.208, "mean_absolute_difference_as_percent_of_the_mean_size": 5.8, "mean_absolute_difference_in_changes_between_members_as_percent_of_their_mean_size": 39.9}, "CCSD(T) against ωB97M-V": {"on_each_member's_sign": {"agree": 4, "disagree": 0}, "on_each_pair's_order": {"agree": 5, "disagree": 0, "too_close_to_tell": 1}, "mean_difference": 0.05, "mean_absolute_difference_as_percent_of_the_mean_size": 1.7, "mean_absolute_difference_in_changes_between_members_as_percent_of_their_mean_size": 41.8}}}]}